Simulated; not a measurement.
{"material": "amorphous SiO₂/largely crystalline HfO₂ with an oxide layer of 75% Ti and 25% Lu", "family": "dipole layers between amorphous silica and largely crystalline hafnia", "design": {"dopant": "Ti", "codopant": "Lu", "share": 25}, "added_cations_1e14_per_cm2": {"Lu": 1.81, "Ti": 5.44}, "method": "Learned potentials made this structure. NEP89 quenched the two films, and PET-MAD relaxed them, and then, with every mass set to 25 u, melted the middle of the stack at 5000 K, held it at 3200 K for 4.5 ps, cooled it to 1400 K in 9 ps and then to 100 K, and relaxed it. r²SCAN at 500 eV (PAW, Γ point, dipole correction) then relaxed it for up to 12 steps, towards 0.12 eV/Å. Atoms tagged 0 stayed where the potentials put them, and those tagged 2 moved as one body. The undoped stacks' and crystalline oxides' values were calculated beforehand in the DFT code, with the same PAW files. A threshold shift is the vacuum step of a blank, which is the same stack with a layer of HfO₂, less this stack's.", "check_against_measurements": "This method missed its check: for six elements, differences between mean shifts were 0.32 V off, where 0.25 was allowed and predicting no change gives 0.44. That supports a large change's direction, and not its size. The other quantities are unchecked. No measured shift was compared for Lu. Measured with Ti alone, in other stacks: about +0.25 V for 1 nm of its oxide (Maeng et al., Applied Physics Letters 96, 082905, 2010).", "limits": "There is no silicon channel, gate metal or fixed charge, and the layer was put at the interface by hand. The potentials have no explicit long-range electrostatics. PET-MAD's energies favour large dipoles more than r²SCAN's do, so it probably exaggerates differences between layers. The slab's free faces can set its gap. The melt's height is fixed by an assumed volume for each oxide, which the added thickness mostly repeats.", "note": "This is one small glass. Its step scatters from glass to glass by 0.6 to 1.2 V, depending on the layer, so only the mean of many is a prediction. A state's shares are as the DFT code divides it among the atoms, and another division would give other shares.", "zero_of_the_shifts": "The blank only adds HfO₂ to HfO₂, which should shift nothing, yet its vacuum step lies 0.26 ± 0.05 V from that of the stack with no layer, for an unknown cause. So the zero of these shifts is unsure by about that much, and those from the blank were mostly more negative than the measured ones. This layer's mean shift is negative from the blank and positive from the stack with no layer, so the calculation doesn't show which way it moves a threshold.", "threshold_shift_of_all_cells_V": {"mean": -0.099, "standard_error": 0.064, "cells": 126, "mean_from_the_stack_with_no_layer": 0.167}, "r2SCAN": {"vacuum_step_hafnia_less_silica_eV": -1.619, "slab_gap_eV": 3.116, "highest_filled_state_shares": {"Si": 0.01, "O": 0.93, "Hf": 0.03, "Ti": 0.02, "Lu": 0.02}, "lowest_empty_state_shares": {"Si": 0.0, "O": 0.21, "Hf": 0.04, "Ti": 0.75, "Lu": 0.01}, "threshold_shift_V": -0.473, "largest_force_left_eV_per_angstrom": 0.112, "dopants": {"Lu": {"effective_coordination_number": 6.0, "oxygen_bond_angstrom": 2.253, "share_of_its_oxygens_on_Si": 0.15, "share_of_its_oxygens_on_Hf": 0.69}, "Ti": {"effective_coordination_number": 4.57, "oxygen_bond_angstrom": 1.894, "share_of_its_oxygens_on_Si": 0.32, "share_of_its_oxygens_on_Hf": 0.68}}, "Si_O_Si_bridges": 41, "oxygens_on_one_Si": 14, "O_O_bonds": 0}, "structure_from_the_learned_potentials": {"cell_angstrom": [10.5, 10.5, 29.0], "elements": "Si O Si Si Si O O O O Si O O Si O O O O O Si O O Si O O Si Si O Si O Si O O O O Si O O Si O Si O O O Si Si O Si Si Si O Si O O O Si O O O O O O O O Si O O O O O Si O O O Hf Hf Hf Hf Hf Hf O Hf O Hf O O O O O Hf Hf O O O O Hf O O O Hf O O O O O Hf O O O O Hf Hf Hf Hf O O O O O O O O Hf O Hf O O O Hf O O O O Hf O O O O Hf O Hf O O Hf O Ti O Lu O Ti O O Ti Ti O O Ti O Lu O O O O Ti O O O O", "tags": "11110110001110111110001100100110001001000111100100111100011001000011011112122121111121212221122221111212121121221211221111211221112211222222122211111111111111111111111", "positions_angstrom": [[0.311, 8.428, 11.203], [7.701, 2.494, 12.105], [5.682, 8.644, 11.152], [2.202, 7.164, 9.463], [8.864, 7.868, 6.364], [8.867, 3.502, 10.223], [1.41, 5.825, 9.936], [5.533, 2.681, 6.701], [7.373, 4.471, 6.061], [2.384, 2.802, 8.917], [0.281, 9.902, 11.833], [0.818, 4.771, 12.321], [4.807, 5.61, 11.53], [10.433, 10.126, 8.592], [4.904, 9.936, 10.458], [8.692, 1.058, 9.828], [9.605, 8.108, 10.145], [3.476, 1.745, 9.676], [8.218, 7.568, 9.472], [9.747, 3.645, 5.412], [7.304, 3.575, 8.505], [9.928, 2.061, 5.792], [5.386, 4.322, 15.853], [0.065, 7.362, 12.408], [4.35, 5.27, 8.821], [6.373, 3.944, 7.212], [1.152, 9.495, 14.332], [0.784, 9.171, 7.58], [3.167, 4.187, 8.702], [1.77, 4.66, 11.013], [1.191, 4.179, 15.559], [6.188, 0.344, 5.682], [8.029, 0.079, 7.528], [1.421, 7.861, 8.266], [10.21, 5.843, 12.872], [2.064, 2.247, 7.453], [4.922, 0.519, 8.035], [5.297, 2.818, 15.247], [10.311, 8.581, 6.443], [8.949, 4.845, 6.194], [3.718, 6.763, 8.901], [8.224, 1.137, 16.486], [1.858, 8.212, 10.67], [8.519, 4.538, 9.063], [4.891, 0.88, 9.627], [1.906, 10.106, 6.897], [2.13, 1.106, 6.32], [7.775, 2.227, 10.508], [5.07, 1.144, 6.535], [5.334, 5.141, 7.553], [5.772, 8.962, 14.205], [6.2, 9.048, 12.627], [6.206, 1.756, 10.105], [8.113, 5.964, 9.687], [7.746, 10.481, 5.922], [3.649, 1.097, 5.737], [9.071, 6.394, 5.689], [5.305, 5.034, 10.096], [6.922, 3.462, 18.111], [9.815, 1.931, 7.421], [0.899, 1.515, 5.322], [6.106, 7.498, 14.886], [9.45, 4.824, 7.751], [9.256, 0.728, 8.36], [8.181, 7.773, 7.849], [7.981, 8.925, 5.482], [3.271, 5.004, 11.622], [5.842, 4.992, 12.617], [8.751, 1.072, 5.205], [0.37, 0.067, 13.322], [6.939, 8.272, 10.172], [1.446, 3.256, 10.189], [0.561, 8.689, 18.657], [6.988, 9.142, 23.366], [4.937, 7.565, 18.546], [8.738, 6.558, 22.267], [5.235, 1.306, 22.264], [3.245, 4.749, 19.599], [5.236, 6.555, 22.268], [6.331, 6.231, 17.923], [6.931, 4.969, 19.587], [5.12, 3.895, 19.81], [8.609, 2.255, 18.369], [0.311, 6.132, 17.948], [1.735, 10.436, 23.735], [7.341, 9.005, 17.822], [10.491, 5.149, 21.788], [1.687, 6.2, 20.091], [10.487, 9.144, 23.367], [1.736, 6.556, 22.272], [10.483, 10.398, 21.783], [1.823, 0.767, 20.07], [1.479, 3.566, 19.535], [3.484, 10.393, 21.78], [10.487, 3.892, 23.369], [6.988, 2.419, 21.977], [1.734, 2.742, 23.792], [5.41, 9.043, 19.891], [9.739, 4.579, 15.84], [8.87, 8.979, 19.888], [8.67, 3.689, 19.92], [8.738, 7.993, 23.794], [6.79, 0.906, 18.401], [5.236, 10.434, 23.737], [7.194, 9.974, 19.764], [10.488, 7.674, 21.977], [8.51, 6.026, 16.704], [4.256, 9.437, 14.435], [8.734, 10.435, 23.741], [3.678, 10.205, 19.784], [8.738, 1.306, 22.266], [3.487, 9.142, 23.365], [10.455, 10.293, 19.694], [1.736, 7.996, 23.795], [5.09, 1.182, 20.166], [3.355, 3.248, 18.077], [6.988, 10.392, 21.781], [3.486, 7.668, 21.979], [4.942, 9.278, 17.104], [10.37, 6.15, 14.488], [9.774, 8.422, 16.139], [5.192, 2.353, 18.438], [10.486, 2.426, 21.974], [6.65, 5.881, 15.907], [1.903, 1.4, 16.343], [6.988, 7.669, 21.978], [8.734, 5.184, 23.738], [1.946, 2.599, 14.776], [8.721, 1.009, 20.1], [9.344, 0.259, 13.823], [5.237, 2.742, 23.791], [3.483, 5.141, 21.785], [10.343, 4.837, 19.533], [5.286, 6.397, 20.184], [6.984, 5.143, 21.783], [3.486, 2.419, 21.977], [5.234, 5.184, 23.741], [3.485, 3.891, 23.368], [8.738, 2.743, 23.794], [1.734, 1.308, 22.263], [9.818, 3.732, 17.68], [5.237, 7.993, 23.791], [6.987, 3.89, 23.366], [1.736, 5.185, 23.748], [0.544, 7.931, 15.169], [4.812, 7.253, 11.439], [9.063, 7.624, 18.077], [1.208, 1.436, 13.35], [8.282, 1.457, 14.707], [8.775, 5.25, 12.448], [8.682, 6.227, 19.889], [1.923, 1.951, 18.235], [7.412, 4.121, 13.052], [1.975, 7.942, 16.406], [3.886, 2.675, 14.463], [1.744, 7.268, 18.278], [5.33, 1.648, 16.425], [3.087, 9.882, 16.057], [9.425, 2.823, 14.799], [7.849, 4.784, 14.722], [0.058, 1.265, 18.309], [3.083, 8.495, 18.982], [6.532, 10.303, 16.771], [6.78, 10.069, 14.959], [3.43, 0.767, 18.123], [6.632, 2.542, 14.326], [3.426, 6.158, 18.146]]}, "structure_after_r2SCAN": {"cell_angstrom": [10.5, 10.5, 29.0], "elements": "Si O Si Si Si O O O O Si O O Si O O O O O Si O O Si O O Si Si O Si O Si O O O O Si O O Si O Si O O O Si Si O Si Si Si O Si O O O Si O O O O O O O O Si O O O O O Si O O O Hf Hf Hf Hf Hf Hf O Hf O Hf O O O O O Hf Hf O O O O Hf O O O Hf O O O O O Hf O O O O Hf Hf Hf Hf O O O O O O O O Hf O Hf O O O Hf O O O O Hf O O O O Hf O Hf O O Hf O Ti O Lu O Ti O O Ti Ti O O Ti O Lu O O O O Ti O O O O", "tags": "11110110001110111110001100100110001001000111100100111100011001000011011112122121111121212221122221111212121121221211221111211221112211222222122211111111111111111111111", "positions_angstrom": [[0.229, 8.365, 11.209], [7.653, 2.425, 12.126], [5.6, 8.604, 11.118], [2.183, 7.155, 9.469], [8.864, 7.868, 6.364], [8.832, 3.489, 10.246], [1.378, 5.812, 9.921], [5.533, 2.681, 6.701], [7.373, 4.471, 6.061], [2.384, 2.802, 8.917], [0.101, 9.821, 11.862], [0.707, 4.737, 12.304], [4.715, 5.578, 11.532], [10.433, 10.126, 8.592], [4.86, 9.906, 10.417], [8.69, 1.051, 9.83], [9.565, 8.086, 10.107], [3.471, 1.749, 9.678], [8.175, 7.547, 9.462], [9.747, 3.645, 5.412], [7.304, 3.575, 8.505], [9.928, 2.061, 5.792], [5.04, 4.171, 15.769], [-0.069, 7.277, 12.387], [4.35, 5.27, 8.821], [6.373, 3.944, 7.212], [0.83, 9.456, 14.384], [0.784, 9.171, 7.58], [3.167, 4.187, 8.702], [1.695, 4.646, 11.008], [0.853, 4.111, 15.596], [6.188, 0.344, 5.682], [8.029, 0.079, 7.528], [1.421, 7.861, 8.266], [10.059, 5.771, 12.862], [2.064, 2.247, 7.453], [4.922, 0.519, 8.035], [4.947, 2.671, 15.16], [10.311, 8.581, 6.443], [8.949, 4.845, 6.194], [3.718, 6.763, 8.901], [7.793, 1.044, 16.469], [1.786, 8.175, 10.698], [8.516, 4.523, 9.068], [4.873, 0.87, 9.623], [1.906, 10.106, 6.897], [2.13, 1.106, 6.32], [7.758, 2.195, 10.521], [5.07, 1.144, 6.535], [5.334, 5.141, 7.553], [5.451, 8.846, 14.15], [6.021, 8.996, 12.625], [6.193, 1.736, 10.107], [8.096, 5.944, 9.688], [7.746, 10.481, 5.922], [3.649, 1.097, 5.737], [9.071, 6.394, 5.689], [5.264, 5.001, 10.118], [6.455, 3.311, 18.075], [9.815, 1.931, 7.421], [0.899, 1.515, 5.322], [5.73, 7.362, 14.802], [9.45, 4.824, 7.751], [9.256, 0.728, 8.36], [8.181, 7.773, 7.849], [7.981, 8.925, 5.482], [3.182, 4.984, 11.633], [5.699, 4.94, 12.649], [8.751, 1.072, 5.205], [0.057, 0.001, 13.338], [6.889, 8.225, 10.182], [1.415, 3.247, 10.17], [0.093, 8.521, 18.656], [6.49, 8.97, 23.317], [4.455, 7.401, 18.491], [8.24, 6.386, 22.218], [4.737, 1.134, 22.215], [2.77, 4.588, 19.55], [4.738, 6.384, 22.219], [5.846, 6.076, 17.849], [6.449, 4.819, 19.527], [4.647, 3.736, 19.759], [8.145, 2.108, 18.327], [-0.131, 5.966, 17.872], [1.236, 10.265, 23.686], [6.916, 8.871, 17.781], [9.993, 4.978, 21.739], [1.199, 6.033, 20.043], [9.989, 8.973, 23.318], [1.238, 6.384, 22.222], [9.985, 10.227, 21.734], [1.344, 0.603, 20.027], [1.0, 3.405, 19.495], [2.986, 10.222, 21.731], [9.989, 3.721, 23.32], [6.489, 2.248, 21.928], [1.236, 2.571, 23.743], [4.939, 8.881, 19.828], [9.4, 4.516, 15.871], [8.394, 8.83, 19.88], [8.196, 3.54, 19.887], [8.24, 7.822, 23.745], [6.311, 0.759, 18.363], [4.738, 10.263, 23.688], [6.715, 9.818, 19.719], [9.989, 7.503, 21.928], [8.078, 5.911, 16.707], [3.926, 9.322, 14.341], [8.236, 10.264, 23.692], [3.203, 10.045, 19.734], [8.24, 1.135, 22.217], [2.989, 8.971, 23.316], [9.978, 10.143, 19.654], [1.238, 7.824, 23.746], [4.606, 1.021, 20.114], [2.888, 3.085, 18.049], [6.49, 10.221, 21.732], [2.988, 7.497, 21.93], [4.502, 9.128, 17.06], [10.106, 6.072, 14.485], [9.378, 8.316, 16.117], [4.726, 2.203, 18.384], [9.988, 2.255, 21.925], [6.255, 5.752, 15.843], [1.483, 1.323, 16.283], [6.489, 7.497, 21.928], [8.235, 5.013, 23.689], [1.589, 2.555, 14.754], [8.24, 0.857, 20.047], [9.02, 0.153, 13.814], [4.738, 2.571, 23.742], [2.984, 4.97, 21.736], [9.868, 4.68, 19.493], [4.787, 6.232, 20.126], [6.486, 4.971, 21.734], [2.987, 2.248, 21.928], [4.736, 5.012, 23.692], [2.987, 3.719, 23.319], [8.24, 2.572, 23.745], [1.236, 1.136, 22.214], [9.369, 3.587, 17.663], [4.739, 7.822, 23.742], [6.488, 3.719, 23.317], [1.238, 5.014, 23.698], [0.183, 7.866, 15.172], [4.721, 7.215, 11.403], [8.631, 7.5, 18.062], [0.847, 1.396, 13.344], [7.952, 1.366, 14.696], [8.629, 5.156, 12.464], [8.208, 6.078, 19.839], [1.447, 1.797, 18.176], [7.256, 4.034, 13.044], [1.589, 7.868, 16.408], [3.524, 2.545, 14.391], [1.293, 7.116, 18.239], [4.907, 1.512, 16.356], [2.708, 9.798, 15.944], [9.098, 2.732, 14.832], [7.555, 4.683, 14.722], [-0.408, 1.1, 18.256], [2.618, 8.309, 18.99], [6.092, 10.162, 16.742], [6.429, 9.925, 14.962], [2.947, 0.589, 18.06], [6.301, 2.397, 14.263], [2.943, 5.989, 18.092]]}, "run_times": ["melt and quench of 2 cells with the learned potential PET-MAD, 64 runs (167 atoms): 2,076 to 5,847 s each on 4 vCPUs (AMD EPYC, Intel Xeon).", "r²SCAN relaxation, 128 runs (167 atoms): 122 to 1,165 s each on 16 vCPUs (AMD EPYC, Intel Xeon).", "HSE06 single point, 4 runs (167 atoms): 754 to 1,381 s each on 16 vCPUs (Intel Xeon)."]}